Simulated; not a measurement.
{"property": "binding energies and charge levels of a defect pair", "host": "α-quartz SiO₂", "formula": "SiO2", "space_group": "P3_221", "defect": "Hf on a site of Si next to an interstitial H", "symbol": "Hf_Si–H_i", "method": "The defects' values and the gaps are calculated by DFT, and not measured. The main ones are the hybrid HSE06's, with PBE0's and r²SCAN's beside them where those were obtained. The program is the DFT code, a plane-wave PAW code, at 420 eV, with one mean-value k-point in each supercell. In every functional the cell is held at r²SCAN's lattice, and the host's sites and the distances between them are r²SCAN's. At each charge r²SCAN relaxed many starts in the small cell (sites, bonds made or broken, spins and random moves), and the best of those in the main cell. HSE06 then relaxed the best few at the charges that might be stable, with further starts where a carrier might settle on one atom. PBE0, whose gap is wider, relaxed HSE06's lowest states again. Charged cells have Kumagai and Oba's correction (Phys. Rev. B 89, 195205), by our own code, with the static permittivity. Band edges are the perfect crystal's in the same functional, a hybrid's from a coarse mesh plus r²SCAN's change to a fine one, and they aren't shifted to the measured gap. As a check of the size, r²SCAN's lowest structures were relaxed again in the large cell. There is no spin–orbit coupling, dispersion term or vibrational energy. Each run's spin is collinear and fixed. Open shells with no net spin were tried only on dangling bonds in a covalent crystal, or where some moments had turned over by themselves. Holes on separate anions were mostly tried only with parallel spins, so their net spin is undecided.", "known_error": "Against 60 measured levels of pairs, most of them in Si and none a deep one in an oxide, this method's HSE06 missed by 0.09 eV on average and by at most 0.42, so close levels or spins may be in the wrong order, and 14 of the 60 came out metastable or at or beyond a band's edge. Against 18 measured binding energies HSE06 missed by 0.21 eV on average and by at most 0.74, nearly always binding too strongly. Other functionals' values weren't checked against measurements. Levels in wide-gap oxides and nitrides are probably less sure, since they move with the share of exact exchange. The large cell moved about 95% of r²SCAN's levels and bindings by 0.09 eV or less, though it tends to move a layered host's further. Searching 61 defects again, with three times the random moves, found a lower state in HSE06 for 5 of them, by 0.2 to 0.5 eV, and at 7 of 183 stable charges.", "definitions": "The two parts are nearest neighbours of their kinds of site, and an interstitial lies beside its partner or on an atom beside it. A binding energy is the separate parts' energy less the pair's, so it's positive where they attract. At a fixed charge the parts share it in the cheapest way that their counted states allow, which may leave a hole (h⁺) or an electron (e⁻) to the crystal. At a given Fermi level each has its own stable charge, and electrons come and go at that level. A neutral defect is the lowest of its neutral state and its charged ones with their carriers given to the crystal, at the band's edge or self-trapped. Each charge has the lowest sites, shape and spin that were found for it, so a level may join states on unlike sites. Levels are thermodynamic. Stable charges, structures and unlabelled values are HSE06's. A level at or just beyond an edge is of a localised state, and may lie inside the real gap, above all where HSE06's is too narrow. Another functional's values are for the same charges, from its own valence band, and may lie outside its own gap. They're left out where no such state was obtained in it, or its lowest isn't counted. A state isn't counted if a carrier has over 30% of its weight spread on the far half of the atoms, so shallow, hydrogen-like levels are missing, and such a donor or acceptor shows as charged across the gap. Nor is one in which the host breaks down at an extreme charge, by joining its anions with more holes than the parts bring or by further atoms leaving their sites, though most that have a milder charge's shape do count, as do most pairs with v_O at +2. Such states weren't searched in full. A state's energy is its cell's less the perfect cell's, with its electrons exchanged at the valence band's top and no reservoir for its atoms. Its nearest atoms are in Å from its middle. An atom's moment is the spin in its share of the cell, which can be a neighbour's dangling bond's. A small v is a vacancy.", "notes_with_values_in_HSE06_unless_they_name_another_method": ["Some of these results are doubtful; see the notes after them."], "band_gap_eV": {"HSE06": 7.78, "PBE0": 8.55, "r2SCAN": 6.6}, "binding_energies": {"at_fixed_charge": [{"reaction": "Hf_Si(0) + H_i(+1) → Hf_Si–H_i(+1)", "binding_eV": {"HSE06": 0.27, "PBE0": 0.27, "r2SCAN": 0.27, "r2SCAN_in_the_large_cell": 0.28}}, {"reaction": "Hf_Si(0) + H_i(-1) → Hf_Si–H_i(-1)", "binding_eV": {"HSE06": 0.78, "PBE0": 0.78, "r2SCAN": 0.77, "r2SCAN_in_the_large_cell": 0.77}}], "by_fermi_level_in_HSE06": [{"fermi_level": "the valence band's top", "reaction": "Hf_Si(0) + H_i(+1) → Hf_Si–H_i(+1)", "binding_eV": {"HSE06": 0.27}}, {"fermi_level": "mid-gap", "reaction": "Hf_Si(0) + H_i(+1) → Hf_Si–H_i(+1)", "binding_eV": {"HSE06": 0.27}}, {"fermi_level": "the conduction band's bottom", "reaction": "Hf_Si(0) + H_i(-1) → Hf_Si–H_i(-1)", "binding_eV": {"HSE06": 0.78}}], "between_neutral_defects_in_HSE06": {"binding_eV": {"HSE06": 0.14}, "with_their_carriers_in_the_crystal": []}}, "stable_charges_in_HSE06": [1, -1], "charge_transition_levels": [{"transition": "(+1/-1)", "above_valence_band_eV": {"HSE06": 4.87, "PBE0": 5.26, "r2SCAN": 3.95, "r2SCAN_in_the_large_cell": 3.96}, "below_conduction_band_in_HSE06_eV": 2.91}], "levels_of_metastable_charges_between": [{"transition": "(+1/0)", "above_valence_band_eV": {"HSE06": 5.7, "r2SCAN": 4.65}, "below_conduction_band_in_HSE06_eV": 2.09}, {"transition": "(0/-1)", "above_valence_band_eV": {"HSE06": 4.04, "r2SCAN": 3.26}, "below_conduction_band_in_HSE06_eV": 3.74}], "parts_alone": {"Hf_Si": {"stable_charges_in_HSE06": [0], "charge_transition_levels": [], "levels_at_or_just_beyond_an_edge_in_HSE06": [{"transition": "(0/-1)", "above_valence_band_eV": {"HSE06": 7.77, "PBE0": 8.18, "r2SCAN": 6.81, "r2SCAN_in_the_large_cell": 6.85}, "below_conduction_band_in_HSE06_eV": 0.01, "below_conduction_band_in_PBE0_eV": 0.37}]}, "H_i": {"stable_charges_in_HSE06": [1, -1], "charge_transition_levels": [{"transition": "(+1/-1)", "above_valence_band_eV": {"HSE06": 5.12, "PBE0": 5.52, "r2SCAN": 4.2, "r2SCAN_in_the_large_cell": 4.21}, "below_conduction_band_in_HSE06_eV": 2.66}], "levels_of_metastable_charges_between": [{"transition": "(+1/0)", "above_valence_band_eV": {"HSE06": 5.57, "PBE0": 5.96, "r2SCAN": 4.54, "r2SCAN_in_the_large_cell": 4.53}, "below_conduction_band_in_HSE06_eV": 2.21}, {"transition": "(0/-1)", "above_valence_band_eV": {"HSE06": 4.68, "PBE0": 5.08, "r2SCAN": 3.87, "r2SCAN_in_the_large_cell": 3.89}, "below_conduction_band_in_HSE06_eV": 3.11}]}}, "states": [{"method": "HSE06", "charge": 1, "stable_for_fermi_levels_eV": [0.0, 4.87], "net_spin_μB": 0, "structure": "One Hf lies on a 4-fold site of Si, with 4 O at 1.89 to 2.09 Å. One H lies between the sites, with 1 O at 0.99 Å. Those two atoms are 2.67 Å apart.", "energy_eV": {"HSE06": -15104.825}, "of_which_Kumagai_Oba_correction_eV": 0.575, "nearest_atoms": ["Hf -1.21 0.04 -0.57", "H 1.21 -0.04 0.57", "O 0.36 -0.54 0.68", "O -0.11 0.72 -1.95", "O -2.24 1.38 0.27", "O -2.27 -1.38 -1.22", "O 2.81 1.00 0.24"], "next_state_found": {"method": "HSE06", "higher_by_eV": {"HSE06": 0.05}, "net_spin_μB": 0, "structure": "One Hf lies on a 4-fold site of Si, with 4 O at 1.88 to 2.08 Å. One H lies between the sites, with 1 O at 0.99 Å. Those two atoms are 2.67 Å apart."}}, {"method": "HSE06", "charge": 0, "stable_for_fermi_levels_eV": null, "net_spin_μB": 1, "structure": "One Hf lies on a 4-fold site of Si, with 4 O at 1.92 to 1.93 Å and 1 H at 2.34 Å. One H lies between the sites, with 6 O at 2.31 to 2.53 Å, 1 Hf at 2.34 Å and 1 Si at 2.69 Å. Those two atoms are 2.34 Å apart. Its largest moments, in μB, are 0.80 on H.", "energy_eV": {"HSE06": -15099.128}, "of_which_Kumagai_Oba_correction_eV": 0}, {"method": "HSE06", "charge": -1, "stable_for_fermi_levels_eV": [4.87, 7.78], "net_spin_μB": 0, "structure": "One Hf lies on a 4-fold site of Si, with 1 H at 1.91 Å and 4 O at 1.94 to 1.99 Å. One H lies between the sites, with 1 Si at 1.77 Å and 1 Hf at 1.91 Å. Those two atoms are 1.91 Å apart.", "energy_eV": {"HSE06": -15095.086}, "of_which_Kumagai_Oba_correction_eV": 0.156, "nearest_atoms": ["Hf 0.00 0.88 -0.37", "H 0.00 -0.88 0.37", "Si 1.53 -0.90 1.25", "O -1.10 2.29 0.36", "O 1.09 1.62 -1.83", "O 1.50 0.69 0.92", "O -1.32 -0.09 -1.49", "O 1.79 -2.05 0.10"], "next_state_found": {"method": "HSE06", "higher_by_eV": {"HSE06": 0.05}, "net_spin_μB": 0, "structure": "One Hf lies on a 4-fold site of Si, with 1 H at 1.93 Å and 4 O at 1.95 to 1.98 Å. One H lies between the sites, with 1 Si at 1.73 Å and 1 Hf at 1.93 Å. Those two atoms are 1.93 Å apart."}}, {"method": "HSE06", "charge": -2, "stable_for_fermi_levels_eV": null, "net_spin_μB": 1, "structure": "One Hf lies on a 4-fold site of Si, with 1 H at 1.96 Å and 4 O at 1.99 to 2.02 Å. One H lies between the sites, with 1 Si at 1.74 Å and 1 Hf at 1.96 Å. Those two atoms are 1.96 Å apart. Its largest moments, in μB, are 0.29 on Hf, 0.25 on Si and 0.12 on O.", "energy_eV": {"HSE06": -15086.216}, "of_which_Kumagai_Oba_correction_eV": 0.976}], "search": {"charges_tried": [-3, -2, -1, 0, 1], "r2SCAN_relaxations_in_the_small_cell": 326, "r2SCAN_relaxations_in_the_main_cell": 47, "HSE06_relaxations": 18}, "host_crystal": {"lattice": "relaxed in r²SCAN", "primitive_cell_Å": ["4.9208 0.0000 0.0000", "-2.4604 4.2615 0.0000", "0.0000 0.0000 5.4165"], "atoms_Å": ["Si 2.3079 0.0000 3.6110", "Si -1.1539 1.9987 1.8055", "Si 1.3064 2.2628 0.0000", "O -1.0889 3.1153 2.9720", "O 0.3069 1.7608 1.1665", "O 0.7820 3.6469 4.7775", "O 3.2424 0.6146 2.4444", "O 1.3715 1.1462 4.2499", "O 2.7673 2.5007 0.6389"], "static_permittivity_in_r2SCAN_xx_yy_zz": [4.4, 4.4, 4.6], "supercells": {"small": {"atoms": 72, "nearest_image_Å": 10.1}, "main": {"atoms": 144, "nearest_image_Å": 13, "matrix": [[-2, 1, 0], [-2, -3, 0], [2, 1, 2]], "k_point": [0.23, -0.23, -0.25]}, "large": {"atoms": 288, "nearest_image_Å": 16.9}}}, "notes_on_the_results": {"notes_with_values_in_HSE06_unless_they_name_another_method": ["Hf_Si(-2) has a state in which atoms of the host have left their sites to take the further electrons, which isn't counted. It would lie under the more positive charges for a Fermi level above 7.18 eV."]}, "run_times": ["search of many r²SCAN relaxations, four at a time, in the small cell, 8 runs (72 to 73 atoms): 534 to 1,573 s each on 16 vCPUs (AMD EPYC).", "r²SCAN relaxation, in the main cell, 48 runs: 29 to 230 s each on 8 vCPUs (AMD EPYC, Intel Xeon).", "HSE06 band edges, in the primitive cell (9 atoms): 14 s on 32 vCPUs (AMD EPYC).", "r²SCAN band edges, in the primitive cell, 2 runs (9 atoms): 5 to 16 s each on 32 vCPUs (AMD EPYC).", "HSE06 relaxation, in the main cell, 19 runs: 5 to 14 s each on one H100.", "r²SCAN relaxation, in the large cell: 27 s on 32 vCPUs (AMD EPYC).", "r²SCAN relaxation, in the large cell, 2 runs: 6 s each on one H100.", "PBE0 relaxation, in the main cell, 3 runs: 5 to 6 s each on one H100.", "PBE0 band edges, in the primitive cell (9 atoms): 12 s on 32 vCPUs (AMD EPYC)."]}